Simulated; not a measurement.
{"formula": "PrNi4Cd", "space_group": "F-43m", "property": "phonon-limited electrical resistivity", "method": {"name": "An attempt at harmonic phonons and their coupling to each spin's electrons by linear response in PBEsol, without spin–orbit coupling", "program": "our DFT code", "known_error": "It leaves out magnons and disorder of the spins, and in our tests it gave 0.24 to 0.79 times the measured resistivities of seven magnets that are ordered at 300 K, and Fe's current a polarisation of 21%, against 77% measured in a film (arXiv:2412.20531), but no crystal in those tests has 4f moments."}, "notes": ["It's in PBEsol since we don't run r²SCAN's linear response on magnets.", "The remaining notes are on the crystal's structure and ground state.", "Pr is calculated as trivalent, with its 4f electrons held in the core, so their moment and levels are left out. Its PAW file is pslibrary's, regenerated with an added f projector that was set by agreement with VASP."], "caution": "The crystal's structure or ground state is in some doubt; see the notes after the results.", "structure": {"cell": {"a": 7.092}, "sites": [["Pr", "4a", 0, 0, 0], ["Ni", "16e", 0.6232, 0.6232, 0.6232], ["Cd", "4c", 0.25, 0.25, 0.25]], "relaxed_in": "r²SCAN", "starting_structure": "a calculated one from the Materials Project"}, "values": {"resistivity_300K_microohm_cm": null}, "ground_state": {"method": "r²SCAN", "program": "our DFT code", "energy_above_hull_meV_per_atom": 12, "magnetic_order_without_4f_moments": "ferromagnetic"}, "notes_on_the_results": {"notes": ["No value is given. PBEsol loses its moments, so the response would be of another state than the ground state's. Either state may be the real one.", "The remaining notes are on the crystal's structure and ground state.", "DFT often gives a metal weak moments, outside its 4f shells, that the real one lacks, so this one's may not be real. In the real crystal, ordered 4f spins can induce such weak moments, and set their order."]}, "run_times": {"this_property": ["Our DFT code, PBEsol single point, 3 runs (6 atoms): from 7 s (1,024 k-points) to 34 s (1,024 k-points, spin-polarised) on 4 vCPUs (Intel Xeon), summing to 49 s.", "Our DFT code, PBEsol relaxation (6 atoms, 432 k-points, spin-polarised, 5 steps): 56 s on 4 vCPUs (Intel Xeon).", "Together these used 7.0 vCPU-minutes."]}}